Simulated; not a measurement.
{"formula": "Ca2ZnSn", "space_group": "Amm2", "property": "orbital make-up of the electronic states", "method": {"name": "r²SCAN, with Löwdin's projections of the states", "program": "our DFT code", "known_error": "In our tests on 61 crystals, our DFT code and VASP agreed within 0.05 eV on a centre and 1 point on a share nine times in ten, but another choice of orbitals often changes a share by 10 to 60% of itself, and typically moves a centre by 0.1 eV, or by 0.3 for an early metal's d and 0.7 for a metal's p."}, "notes": ["Our DFT code projects the states on free atoms' orbitals, made orthogonal by Löwdin's method, and our own script averages over energy, so counts and shares are approximate.", "A shell's centre is the mean energy of the middle 80% of its filled states, over all its element's atoms, and its marks are the means around their 10% and 90% points. Its count includes its share of the bonds, so a formally empty shell has one too.", "In our tests against measurement (in arXiv:1505.05245 and arXiv:2007.11150), r²SCAN put the d states of Zn and Cd 1.6 to 3.2 eV too high.", "Energies are from the Fermi level, and states are counted down to −17 eV. A shell may have gaps between its marks, so its centre is a mean and needn't be a level. Weight in a distant band can pull a mark far out, and the centre too.", "Densities of states are of both spins, and are converged to about 5%, except beside narrow peaks and in dips. Those at the Fermi level are averaged over about 0.1 eV, so beside a steep edge they take in its tail.", "The rest of the states lies in shells that aren't named, such as most elements' outer s, or in no orbital, as between the atoms. Most metals' empty p shells aren't projected on, so their neighbours' counts and shares take in part of that weight.", "The empty d shell of Ca is projected on for the shares, and not for the counts.", "The d shell of Ca is wide enough to take in part of the neighbours' states, so its weight at the Fermi level can be too high.", "These states are calculated without spin–orbit coupling, which would split Sn 5p."], "caution": "The crystal's structure or ground state is in some doubt; see the notes after the results.", "values": {"filled_shells": {"Zn 3d": {"electrons_per_atom": 10.0, "centre_eV": -7.08, "lower_mark_eV": -7.3, "upper_mark_eV": -6.9}, "Sn 5s": {"electrons_per_atom": 1.7, "centre_eV": -6.99, "lower_mark_eV": -8.2, "upper_mark_eV": -3.2}, "Sn 5p": {"electrons_per_atom": 4.3, "centre_eV": -1.58, "lower_mark_eV": -4.0, "upper_mark_eV": -0.3}}, "states_at_the_fermi_level_per_eV_per_atom": 0.49, "mean_states_per_eV_per_atom_in_ranges_from_the_fermi_level": {"−1.5 to 0 eV": 0.66, "−0.3 to 0 eV": 0.74, "0 to 0.3 eV": 0.44, "0 to 1.5 eV": 0.48}, "shares_at_the_fermi_level_percent": {"Ca 3d": 40, "Sn 5p": 29, "the rest": 30}, "states_at_the_fermi_level_per_eV_per_atom_of_its_element": {"Ca 3d": 0.39, "Zn 3d": 0.006, "Sn 5s": 0.008, "Sn 5p": 0.57}}, "structure": {"cell": {"a": 4.456, "b": 4.551, "c": 11.294}, "sites": [["Ca", "2a", 0, 0, 0], ["Ca", "2b", 0.5, 0, 0.2819], ["Zn", "2a", 0, 0, 0.7091], ["Sn", "2b", 0.5, 0, 0.5721]], "relaxed_in": "r²SCAN", "starting_structure": "a calculated one from the Open Quantum Materials Database"}, "ground_state": {"method": "r²SCAN", "program": "our DFT code", "energy_above_hull_meV_per_atom": 98, "magnetic_order": "none"}, "notes_on_the_results": {"notes": ["Within 1.5 eV of the Fermi level the density of states, per eV and atom and averaged over about 0.1 eV, is highest (1.18) at −0.35 eV. It stays above half of that from −0.68 to −0.08 eV. Within 1.5 eV of the Fermi level it is lowest (0.26) at +0.75 eV.", "The remaining notes are on the crystal's structure and ground state.", "Another structure of this formula, one from the Materials Project in space group Fm-3m, lies 33 meV per atom below the crystal."]}, "run_times": {"this_property": ["Our DFT code, r²SCAN single point with density of states, 2 runs (4 atoms, 648 k-points, 3,840-point k-mesh for the density of states): 35 to 42 s each on 16 vCPUs (Intel Xeon).", "Of these, the runs added for the analysis of the shells (methods run: r²SCAN) used 11 vCPU-minutes.", "Of these, the runs added for the analysis of the Fermi level (methods run: r²SCAN) used 9.3 vCPU-minutes.", "A calculation may also rest on runs that weren't added for it."]}}